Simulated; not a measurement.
{"reaction": "[Nb(C₆H₆O₇)(OH)₃] ⇌ [Nb(C₆H₅O₇)(OH)₃]⁻ + H⁺", "what": "Loss of a proton from Nb(V) with 1 × citrate, at a net charge of 0", "ligand": {"name": "citrate", "as_a_neutral_molecule": "C₆H₈O₇", "SMILES_without_its_movable_protons,_and_with_its_donors_numbered": "[O-:1]C(CC([O-:4])=[O:5])(CC([O-:6])=[O:7])C([O-:2])=[O:3]"}, "about": "An equilibrium in water at 25 °C and infinite dilution, of the sort that decides what wet etches, cleans and polishes dissolve and keep in solution. A complex here has one central atom, and is given in its lowest form found, with whatever number of bound waters that has. Ions and ligands are crossed to fill series, so many of these species would really precipitate, polymerise or react further, or form too slowly to be seen, and none of that is considered.", "series": ["Loss of a proton from M(V) with 1 × citrate, at a net charge of 0", "Loss of a proton from Nb(V) with 1 × L, at a net charge of 0", "Loss of a proton from Nb(V) with n × citrate, at a net charge of 0", "Loss of a proton from Nb(V) with 1 × citrate, at a net charge of q"], "method": {"solvent": "There are two models of the water, both inside a continuum. The fuller one gives each solute 12 explicit outer waters, beyond any that are bound to its centre. The other has no outer waters. The continuum has no hydrogen bonds, and hydrates small or highly charged ions too weakly, so without outer waters a reaction that neutralises charge is often too favourable by many powers of ten.", "structures": "The learned potential OrbMol-v2, with a cheap continuum and corrections from DFT, searched the number of bound waters, the donors, the protons' places, the shape and the conformation. The lowest forms were then relaxed in B3LYP-D4 by PySCF, in C-PCM water with SMD's radii, with def2-SVP on H to F, def2-TZVP on heavier atoms (less the main groups' f functions), and diffuse functions on N, chalcogens and halogens. They were ranked by their free energy in ωB97M-V, the main method, less 8 kJ/mol for each bound water, which is our estimate of its gain from outer waters. The lowest was given outer waters, as were any close second and any likely form with one or two more bound waters, which may last only among outer ones. The lowest of those was then taken, by that method and the potential's vibrations, or by DFT's own where those were in doubt. It's used in every method. The model with no outer waters uses the form from which that cluster was begun, which needn't be its own lowest. Except under its clusters, a species is described below as it is with no outer waters.", "outer_waters": "The learned potential searched about 250 arrangements of the outer waters on that form, and B3LYP-D4 relaxed the whole of the likeliest cluster in which the solute keeps its protons and ligands. Its vibrations are from one-sided differences of DFT's forces, less the potential's estimate of their anharmonic error. A solute X has the chemical potential of X(H₂O)₁₂, less that of (H₂O)₁₂ at a twelfth of the liquid's concentration. One minimum so stands for the liquid's many arrangements. Bound waters may come off as it relaxes, which leaves more than 12 outer ones, and those further ones are subtracted at water's own chemical potential. The solute's conformation isn't searched again among the waters, so it may keep an inner hydrogen bond that they would really open. A free ligand, or an ion with only water's ligands, usually has the mean of two or three independent searches. Any CCSD(T) value with outer waters is ωB97M-V's, plus what CCSD(T) changes in the reaction without them, in which each proton is for this counted as H₃O⁺ less H₂O. There is none if a species has another form among the waters.", "free_energies": "All methods share the terms for nuclear motion: a rigid rotor with B3LYP-D4's unscaled harmonic vibrations, from differences of its forces, with Grimme's free-rotor entropy for modes under about 100 cm⁻¹. Small imaginary wavenumbers, which waters' nearly free turns often give, count as real. The terms include the spin's multiplicity and the symmetry number, which for a complex and its clusters is that of its donors on the nearest ideal polyhedron, halved if it's chiral and its ligand isn't. A linear complex has the whole molecule's, if that is larger. Other forms, conformers and orbital degeneracy aren't counted. Solutes are at 1 mol/L, and water is the pure liquid.", "stand_ins": "So it searched again, with a closed-shell element standing in for the centre, for the outer waters of [Nb(C₆H₆O₇)(OH)₃], and for the forms and outer waters of [Nb(C₆H₅O₇)(OH)₃]⁻. DFT relaxed both results with the real element, and the second was taken if it was clearly lower or a new form.", "energies": "Final energies are single points by PySCF, in the def2-TZVPD basis with density fitting, in SMD's continuum of water at 25 °C, with SMD18's radii for Br and I and at least 2 Å for each metal. Elements past Kr have def2's scalar-relativistic core potentials, and there is no other relativity, no spin–orbit coupling and no counterpoise correction. The second continuum is C-PCM, with 1.2 times the van der Waals radii (1.32 Å for H, and at least 2.4 Å for metals) and no surface tensions. The values in a vacuum are on the same structures. There most ions with two or more negative charges don't bind their last electrons, which only the basis holds in.", "water": "With outer waters, a water molecule's chemical potential is the step from (H₂O)₁₂ to (H₂O)₁₃, by the means of about 16 searches of each. Without them, it's that of one molecule in the continuum, at 55.34 mol/L.", "protons": "With outer waters, the proton's chemical potential is calculated, as the step from (H₂O)₁₂ to H⁺(H₂O)₁₂. Without them it isn't calculated: its hydration free energy is −1112.5 kJ/mol, which Tissandier and colleagues derived from measurements (as given by Kelly, Cramer and Truhlar, J. Phys. Chem. B 111, 408).", "properties": "Charges, spins and Wiberg's bond orders are of ωB97M-V's orbitals in SMD, in intrinsic atomic orbitals that are built on the free atoms' Hartree–Fock orbitals. The frontier levels are that calculation's too, where the lowest empty one is often a diffuse state, and the dipole is about the centre of mass.", "tests": "Of 464 species that were searched again with twice the starts, 13 came out over 14 kJ/mol lower with outer waters, which is 2.5 powers of ten in a constant, and 13 as much higher. The largest fall was 25 kJ/mol. Of 925 searches of outer waters on ions that had several, 1 ended over 25 kJ/mol above their middle one, or the lower of two. Such a stray is left out, but wouldn't be noticed in a complex with a ligand, which nearly always has only one. In 189 reactions with no outer waters, ωB97M-V/def2-QZVPPD was 2.9 kJ/mol from the main method on average (4.2% of their free energies' mean size). In 189 reactions with no outer waters, ωB97M-V by Psi4 was 0.9 kJ/mol from the main method on average (1.3% of their free energies' mean size).", "runs": "The runs below include those on rival forms, whose warnings needn't apply to the forms that are used."}, "results": [{"model": "with 12 outer waters", "equation": "[Nb(C₆H₆O₇)(OH)₃] ⇌ [Nb(C₆H₅O₇)(OH)₃]⁻ + H⁺", "known_error": "Against 183 pKa values of complexes and oxoacids that were measured, or follow from measured constants, ωB97M-V's values with 12 outer waters were 1.6 powers of ten off on average (26% of their mean size), with a mean error of −0.3. The other methods' average misses were: PBE0-D3(BJ) 2.2, r²SCAN-D4 2.6, CCSD(T) 2.1 (on 81). Between like-charged cases that differ only in the ion or the ligand, the 1548 changes were off by 55% of their measured mean size, and 90% of the 1221 of a power of ten or more had the right sign. Within one oxidation state, the 563 changes were off by 80% of their measured mean size, and 85% of the 362 of a power of ten or more had the right sign. The check of ωB97M-V, whose marks were 2 powers of ten, 50% and 85%, was missed. For the 50 with this case's charges, the mean error was −1.0, with a standard deviation of 2.2. For the 3 with this ion, the mean error was +1.5. For the 13 with this ligand, the mean error was −0.9, with a standard deviation of 1.4.", "scatter": "Independent searches of one solute's outer waters scatter by about 6 kJ/mol, which here is a standard deviation of about 1.4 in the value.", "pKa": {"ωB97M-V": -0.5, "PBE0-D3(BJ)": -0.1, "r²SCAN-D4": -0.3}, "agreement": "The 3 methods agree in sign, and span 0.4. They share the structures and the model of the water, whose errors aren't in that spread."}, {"model": "with no outer waters", "equation": "[Nb(C₆H₆O₇)(OH)₃] ⇌ [Nb(C₆H₅O₇)(OH)₃]⁻ + H⁺", "known_error": "Against 184 pKa values of complexes and oxoacids that were measured, or follow from measured constants, ωB97M-V's values with no outer waters were 3.7 powers of ten off on average (61% of their mean size), with a mean error of −1.6. The other methods' average misses were: PBE0-D3(BJ) 3.7, r²SCAN-D4 3.6, LC-ωPBE-D3(BJ) 3.8, CCSD(T) 4.3 (on 98). Between like-charged cases that differ only in the ion or the ligand, the 1583 changes were off by 91% of their measured mean size, and 87% of the 1256 of a power of ten or more had the right sign. Within one oxidation state, the 564 changes were off by 118% of their measured mean size, and 85% of the 363 of a power of ten or more had the right sign. The check of ωB97M-V, whose marks were 2 powers of ten, 50% and 85%, was missed. For the 51 with this case's charges, the mean error was −1.4, with a standard deviation of 3.9. For the 3 with this ion, the mean error was +1.1. For the 13 with this ligand, the mean error was −1.4, with a standard deviation of 2.1.", "pKa": {"ωB97M-V": -2.5, "PBE0-D3(BJ)": -0.3, "r²SCAN-D4": -1.6, "LC-ωPBE-D3(BJ)": 0.0}, "agreement": "The 4 methods agree in sign, and span 2.5, or 100% of ωB97M-V's value. They share the structures and the model of the water, whose errors aren't in that spread.", "in_another_continuum": {"ωB97M-V in C-PCM": -3.8}}], "free_energy's_parts_kJ_per_mol": {"ωB97M-V energy in a vacuum": 1247.6, "ωB97M-V SMD solvation": -101.9, "the protons' cited hydration": -1112.5, "B3LYP-D4 nuclear motion, with spin and symmetry": -47.6, "total with no outer waters": -14.4, "ωB97M-V change to the model with outer waters": 11.4, "total with 12 outer waters": -3.0}, "species": [{"species": "[Nb(C₆H₆O₇)(OH)₃]", "spin": "singlet", "coordination_number": 6, "shape": "distorted octahedral", "opposite_each_other": ["OH and alcohol O of C₆H₆O₇", "OH and carboxyl O (like atom 2) of C₆H₆O₇", "OH and carboxyl O (like atom 4) of C₆H₆O₇"], "bonds_to_the_centre": [{"donor": "alcohol O of C₆H₆O₇", "B3LYP-D4_lengths_Å": [1.97], "ωB97M-V_bond_orders": [0.74]}, {"donor": "carboxyl O (like atom 2) of C₆H₆O₇", "B3LYP-D4_lengths_Å": [2.114], "ωB97M-V_bond_orders": [0.48]}, {"donor": "carboxyl O (like atom 4) of C₆H₆O₇", "B3LYP-D4_lengths_Å": [2.338], "ωB97M-V_bond_orders": [0.24]}, {"donor": "OH", "B3LYP-D4_lengths_Å": [1.887, 1.899, 1.902], "ωB97M-V_bond_orders": [1.01, 0.99, 0.97]}], "ωB97M-V_charges_e": {"Nb": 1.91, "C₆H₆O₇": -0.96, "OH, on average": -0.32}, "the_ligands'_movable_protons_are_on": {"carboxyl O (like atom 4)": 2}, "most_positive_proton": {"on": "O", "ωB97M-V_charge_e": 0.442, "B3LYP-D4_bond_length_Å": 0.979}, "ωB97M-V_levels_eV": {"highest filled": -10.204, "lowest empty": 0.336}, "ωB97M-V_dipole_D": 9.02, "ωB97M-V_SMD_solvation_energy_kJ_per_mol": -155.1, "B3LYP-D4_zero_point_energy_kJ_per_mol": 442.2, "symmetry_number": 0.5, "searched": {"relaxations by the learned potential": 924, "constitutions ranked by DFT": 95, "forms that DFT began to relax": 14}, "other_forms": [{"form": "[Nb(C₆H₆O₇)(OH)₃(H₂O)]", "spin": "singlet", "shape": "octahedral", "donors": {"alcohol O of C₆H₆O₇": 1, "carboxyl O (like atom 2) of C₆H₆O₇": 1, "OH": 3, "H₂O": 1}, "the_ligands'_movable_protons_are_on": {"carboxyl O (like atom 4)": 2}, "free_energy_above_it_with_no_outer_waters_kJ_per_mol": {"ωB97M-V": 7.1, "PBE0-D3(BJ)": 12.5, "r²SCAN-D4": 8.5, "LC-ωPBE-D3(BJ)": 14.5}}, {"form": "[NbO(C₆H₆O₇)(OH)(H₂O)₂]", "spin": "singlet", "shape": "octahedral", "donors": {"alcohol O of C₆H₆O₇": 1, "carboxyl O (like atom 2) of C₆H₆O₇": 1, "H₂O": 2, "O": 1, "OH": 1}, "the_ligands'_movable_protons_are_on": {"carboxyl O (like atom 4)": 2}, "free_energy_above_it_with_no_outer_waters_kJ_per_mol": {"ωB97M-V": 15.4, "PBE0-D3(BJ)": 19.3, "r²SCAN-D4": 22.3, "LC-ωPBE-D3(BJ)": 18.9}}], "B3LYP-D4_harmonic_wavenumbers_cm⁻¹": "41 57 64 77 83 111 126 137 156 164 197 206 219 222 235 245 254 279 285 299 334 351 384 452 453 457 501 526 530 560 593 606 631 658 670 683 693 706 746 774 807 862 903 909 931 951 1065 1112 1147 1212 1240 1260 1283 1315 1330 1361 1378 1400 1402 1455 1689 1709 1755 3059 3062 3128 3156 3269 3672 3764 3787 3794", "B3LYP-D4_atoms_Å": "Nb 0.000 0.000 0.000; O -1.106 1.625 -0.121; C -1.216 2.511 0.975; C -2.587 3.203 0.954; C -2.964 3.874 -0.356; O -3.637 4.888 -0.403; O -2.577 3.276 -1.480; C -0.062 3.529 0.919; C 1.297 2.900 0.775; O 1.505 1.713 0.514; O 2.288 3.746 0.938; C -1.069 1.638 2.248; O -0.526 0.486 1.989; O -1.403 2.024 3.360; H -2.650 3.948 1.756; H -3.365 2.444 1.138; H -0.061 4.175 1.809; H -0.191 4.191 0.046; O 0.755 0.226 -1.731; O 1.319 -1.075 0.844; O -1.300 -1.320 -0.355; H -2.004 2.493 -1.261; H 3.148 3.299 0.801; H 1.219 0.985 -2.117; H 1.746 -0.969 1.709; H -2.178 -1.174 -0.746", "forms_compared_with_outer_waters": {"about": "Each is from its own search, and as DFT left it. Their free energies are by ωB97M-V and the learned potential's vibrations, and are unsure by about 10 kJ/mol. ", "forms": [{"form": "[Nb(C₆H₆O₇)(OH)₃]", "spin": "singlet", "shape": "octahedral", "donors": {"alcohol O of C₆H₆O₇": 1, "carboxyl O (like atom 4) of C₆H₆O₇": 1, "carboxyl O (like atom 2) of C₆H₆O₇": 1, "OH": 3}, "the_ligands'_movable_protons_are_on": {"carboxyl O (like atom 4)": 2}, "free_energy_kJ_per_mol": 0}, {"form": "[Nb(C₆H₆O₇)(OH)₃(H₂O)]", "spin": "singlet", "shape": "octahedral", "donors": {"alcohol O of C₆H₆O₇": 1, "carboxyl O (like atom 2) of C₆H₆O₇": 1, "OH": 3, "H₂O": 1}, "the_ligands'_movable_protons_are_on": {"carboxyl O (like atom 4)": 2}, "free_energy_kJ_per_mol": 9}]}, "its_clusters_with_outer_waters": [{"hydrogen_bonds_given_to_the_outer_waters": 4, "hydrogen_bonds_taken_from_them": 6, "ωB97M-V_charge_on_them_e": 0.21, "B3LYP-D4_bonds_to_the_centre_Å": {"alcohol O of C₆H₆O₇": [1.98], "carboxyl O (like atom 2) of C₆H₆O₇": [2.154], "carboxyl O (like atom 4) of C₆H₆O₇": [2.291], "OH": [1.874, 1.882, 1.922]}, "ωB97M-V_chemical_potential_less_that_with_no_outer_waters_kJ_per_mol": -17.4}], "the_first_cluster's_B3LYP-D4_atoms_Å": "Nb 0.000 0.000 0.000; O -1.455 1.340 -0.082; C -1.485 2.437 0.807; C -2.928 2.924 0.990; C -3.677 3.226 -0.296; O -4.505 4.117 -0.383; O -3.438 2.433 -1.337; C -0.565 3.565 0.275; C 0.863 3.122 0.081; O 1.169 1.958 -0.223; O 1.774 4.028 0.258; C -0.895 1.910 2.136; O -0.113 0.894 1.956; O -1.117 2.444 3.221; H -2.957 3.816 1.627; H -3.503 2.130 1.496; H -0.592 4.435 0.944; H -0.939 3.887 -0.712; O 0.389 -0.172 -1.834; O 1.678 -0.659 0.666; O -1.083 -1.501 0.293; H -2.706 1.797 -1.107; H 2.717 3.576 0.325; H 1.144 0.243 -2.367; H 2.016 -0.728 1.614; H -0.829 -2.452 -0.003; O 3.961 2.828 0.730; H 3.640 2.460 1.591; H 4.020 2.028 0.154; O 2.688 1.736 2.949; H 2.939 0.791 3.048; H 1.825 1.670 2.505; O 3.721 -3.479 2.418; H 3.304 -3.496 1.524; H 4.676 -3.492 2.254; O 2.331 -3.260 0.022; H 2.890 -3.301 -0.769; H 2.122 -2.303 0.144; O -0.336 -3.795 -0.608; H -0.366 -3.513 -1.556; H 0.623 -3.756 -0.382; O -1.698 -1.699 3.076; H -2.072 -2.582 3.215; H -1.504 -1.655 2.116; O 3.853 0.447 -0.701; H 4.611 -0.156 -0.670; H 3.129 -0.003 -0.203; O 0.514 -1.207 4.710; H 0.495 -0.245 4.925; H -0.269 -1.363 4.133; O 2.460 0.876 -3.021; H 2.796 0.339 -3.756; H 3.091 0.724 -2.273; O 0.686 1.552 5.167; H 1.512 1.690 4.666; H -0.005 1.877 4.545; O -0.414 -2.568 -3.071; H 0.272 -2.816 -3.709; H -0.120 -1.704 -2.705; O 2.663 -1.024 3.069; H 3.109 -1.896 2.937; H 1.900 -1.179 3.687"}, {"species": "[Nb(C₆H₅O₇)(OH)₃]⁻", "spin": "singlet", "coordination_number": 6, "shape": "distorted octahedral", "opposite_each_other": ["OH and alcohol O of C₆H₅O₇", "OH and carboxyl O (like atom 2) of C₆H₅O₇", "OH and carboxyl O (like atom 4) of C₆H₅O₇"], "bonds_to_the_centre": [{"donor": "alcohol O of C₆H₅O₇", "B3LYP-D4_lengths_Å": [1.953], "ωB97M-V_bond_orders": [0.81]}, {"donor": "carboxyl O (like atom 4) of C₆H₅O₇", "B3LYP-D4_lengths_Å": [2.141], "ωB97M-V_bond_orders": [0.42]}, {"donor": "carboxyl O (like atom 2) of C₆H₅O₇", "B3LYP-D4_lengths_Å": [2.189], "ωB97M-V_bond_orders": [0.38]}, {"donor": "OH", "B3LYP-D4_lengths_Å": [1.911, 1.915, 1.916], "ωB97M-V_bond_orders": [0.95, 0.94, 0.93]}], "ωB97M-V_charges_e": {"Nb": 1.89, "C₆H₅O₇": -1.84, "OH, on average": -0.35}, "the_ligands'_movable_protons_are_on": {"carboxyl O (like atom 4)": 1}, "most_positive_proton": {"on": "O", "ωB97M-V_charge_e": 0.421, "B3LYP-D4_bond_length_Å": 0.97}, "ωB97M-V_levels_eV": {"highest filled": -10.091, "lowest empty": 0.353}, "ωB97M-V_dipole_D": 8.66, "ωB97M-V_SMD_solvation_energy_kJ_per_mol": -256.9, "B3LYP-D4_zero_point_energy_kJ_per_mol": 410.9, "symmetry_number": 0.5, "searched": {"relaxations by the learned potential": 616, "constitutions ranked by DFT": 60, "forms that DFT began to relax": 18}, "B3LYP-D4_harmonic_wavenumbers_cm⁻¹": "52 58 77 86 112 119 133 152 174 190 198 209 226 237 251 265 270 293 305 320 331 374 397 441 451 467 510 536 555 563 613 633 645 666 671 697 723 759 824 868 903 923 950 967 985 1081 1124 1150 1214 1276 1314 1330 1337 1366 1398 1409 1419 1490 1626 1642 1741 2821 3061 3062 3125 3147 3792 3794 3800", "B3LYP-D4_atoms_Å": "Nb 0.000 0.000 0.000; O -1.826 0.230 -0.654; C -2.067 0.544 -2.005; C -1.879 2.061 -2.205; C -0.580 2.655 -1.668; O 0.182 1.925 -0.919; O -0.298 3.825 -1.955; C -3.505 0.096 -2.346; C -4.116 0.566 -3.657; O -3.412 0.410 -4.765; O -5.243 1.039 -3.707; C -0.991 -0.229 -2.808; O 0.022 -0.579 -2.111; O -1.116 -0.452 -4.024; H -1.954 2.329 -3.269; H -2.704 2.576 -1.685; H -4.156 0.456 -1.539; H -3.544 -1.006 -2.344; O -0.100 0.937 1.668; O 1.891 -0.181 -0.234; O -0.332 -1.759 0.671; H -2.487 0.038 -4.566; H -0.166 1.896 1.793; H 2.388 -0.231 -1.066; H -1.179 -2.230 0.715", "its_clusters_with_outer_waters": [{"hydrogen_bonds_given_to_the_outer_waters": 3, "hydrogen_bonds_taken_from_them": 8, "ωB97M-V_charge_on_them_e": -0.15, "B3LYP-D4_bonds_to_the_centre_Å": {"alcohol O of C₆H₅O₇": [1.957], "carboxyl O (like atom 4) of C₆H₅O₇": [2.221], "carboxyl O (like atom 2) of C₆H₅O₇": [2.24], "OH": [1.875, 1.904, 1.905]}, "ωB97M-V_chemical_potential_less_that_with_no_outer_waters_kJ_per_mol": -13.1}], "the_first_cluster's_B3LYP-D4_atoms_Å": "Nb 0.000 0.000 0.000; O -1.690 0.585 -0.796; C -1.876 0.587 -2.190; C -1.319 1.907 -2.756; C 0.067 2.289 -2.258; O 0.716 1.470 -1.503; O 0.536 3.385 -2.612; C -3.391 0.447 -2.465; C -3.894 0.707 -3.871; O -3.263 0.168 -4.887; O -4.907 1.378 -4.071; C -1.076 -0.619 -2.739; O -0.267 -1.139 -1.910; O -1.218 -1.006 -3.919; H -1.278 1.882 -3.856; H -2.005 2.722 -2.481; H -3.907 1.146 -1.797; H -3.712 -0.573 -2.194; O 0.238 1.318 1.313; O 1.760 -0.698 -0.212; O -0.738 -1.438 1.005; H -2.429 -0.342 -4.588; H 0.967 2.023 1.366; H 2.190 -0.960 -1.079; H -0.345 -2.365 1.026; O 0.258 -3.883 0.874; H 1.049 -4.003 1.423; H 0.590 -3.858 -0.057; O -5.880 1.656 -6.685; H -5.540 1.562 -5.767; H -6.680 2.194 -6.595; O 1.053 -3.562 -1.755; H 0.555 -2.725 -1.912; H 1.973 -3.263 -1.672; O 3.524 1.554 -1.950; H 2.554 1.602 -1.801; H 3.871 1.346 -1.060; O 1.469 -1.678 -4.747; H 1.455 -2.662 -4.734; H 0.543 -1.435 -4.546; O 3.847 0.811 0.781; H 4.504 0.317 1.293; H 3.127 0.172 0.565; O 2.580 4.291 -1.015; H 3.305 3.713 -1.307; H 1.829 3.997 -1.589; O 1.240 -4.447 -4.391; H 2.051 -4.969 -4.489; H 1.166 -4.270 -3.424; O -6.281 2.716 -2.029; H -7.033 3.135 -2.473; H -5.803 2.242 -2.745; O -3.361 -2.155 0.262; H -3.589 -2.859 0.887; H -2.458 -1.876 0.529; O 2.243 2.984 1.412; H 2.301 3.504 0.572; H 2.926 2.284 1.303; O 3.039 -1.171 -2.498; H 2.465 -1.297 -3.293; H 3.330 -0.233 -2.521"}], "run_times": ["a search by a learned potential (OrbMol-v2, with a cheap continuum), with single points by B3LYP-D4 in C-PCM water in PySCF (32 atoms): 1,091 s on 16 vCPUs (AMD EPYC).", "relaxation of the likeliest forms by B3LYP-D4 in C-PCM water, in PySCF, 5 runs (26 to 32 atoms): 157 to 1,597 s each on 16 vCPUs (AMD EPYC, Intel Xeon).", "a search by a learned potential (OrbMol-v2, with a cheap continuum), with single points and forces by B3LYP-D4 in C-PCM water in PySCF, 3 runs (32 to 35 atoms): 1,083 to 1,355 s each on 16 vCPUs (AMD EPYC, Intel Xeon).", "a search by a learned potential (OrbMol-v2, with a cheap continuum), with single points by B3LYP-D4 in C-PCM water in PySCF (3 atoms): 18 s on 8 vCPUs (AMD EPYC).", "relaxation of the likeliest forms by B3LYP-D4 in C-PCM water, in PySCF (3 atoms): 17 s on 4 vCPUs (AMD EPYC).", "vibrations by B3LYP-D4 in C-PCM water, in PySCF (3 atoms): 5 s on 4 vCPUs (AMD EPYC).", "def2-TZVPD single points in PySCF, in four functionals in SMD water, and in ωB97M-V also in C-PCM and a vacuum (3 atoms): 11 s on 4 vCPUs (AMD EPYC).", "def2-TZVPD single points in PySCF, in four functionals in SMD water, and in ωB97M-V also in C-PCM and a vacuum, 15 runs (25 to 32 atoms): 833 to 1,540 s each on 8 vCPUs (AMD EPYC, Intel Xeon).", "vibrations by B3LYP-D4 in C-PCM water, in PySCF, 2 runs (29 atoms): 977 to 1,014 s each on 32 vCPUs (AMD EPYC).", "vibrations by B3LYP-D4 in C-PCM water, in PySCF, 2 runs (25 to 26 atoms): 1,040 to 1,374 s each on 16 vCPUs (AMD EPYC, Intel Xeon).", "a search for forms with more bound waters by a learned potential (OrbMol-v2, with a cheap continuum), with single points by B3LYP-D4 in C-PCM water in PySCF, 2 runs (28 to 32 atoms): 103 to 122 s each on 8 vCPUs (AMD EPYC, Intel Xeon).", "a search of outer waters by a learned potential (OrbMol-v2, with a cheap continuum), 3 runs (61 to 65 atoms): 814 to 2,168 s each on 32 vCPUs (AMD EPYC, Intel Xeon).", "relaxation with outer waters by B3LYP-D4 in C-PCM water, in PySCF, 6 runs (61 to 65 atoms): 900 to 1,688 s each on 32 vCPUs (AMD EPYC, Intel Xeon).", "a search of outer waters by a learned potential (OrbMol-v2, with a cheap continuum), with a closed-shell stand-in for the centre, 3 runs (61 to 65 atoms): 1,573 to 2,175 s each on 32 vCPUs (AMD EPYC).", "def2-TZVPD single points in PySCF, in three functionals in SMD water (65 atoms): 1,408 s on 60 vCPUs (Intel Xeon).", "def2-TZVPD single points in PySCF, in three functionals in SMD water, 2 runs (61 to 62 atoms): 1,292 to 1,743 s each on 32 vCPUs (Intel Xeon).", "vibrations with outer waters by B3LYP-D4 in C-PCM water, in PySCF, 8 runs (61 to 62 atoms): 2,665 to 5,496 s each on 32 vCPUs (AMD EPYC, Intel Xeon).", "a search by a learned potential (OrbMol-v2, with a cheap continuum and a closed-shell stand-in for the centre), with single points and forces by B3LYP-D4 in C-PCM water in PySCF (31 atoms): 1,302 s on 16 vCPUs (AMD EPYC)."]}